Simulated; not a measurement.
{"formula": "NdAlO3", "space_group": "Pm-3m", "property": "Seebeck coefficient against doping and temperature", "of": {"carriers": "electrons"}, "method": {"name": "Boltzmann equation at a constant relaxation time, on r²SCAN's bands with spin–orbit coupling", "program": "VASP 6.6.1 and BoltzTraP2 26.3.1", "known_error": "In our only tests with gaps over 1 eV in r²SCAN, on three oxides and TiCoSb, whose gaps reach 2.2 eV, it fell short of all 14 measured coefficients, typically by a third."}, "notes": ["The bands are VASP's, with its own PAW files, since our DFT code can't give spin–orbit coupling with the PAW files that we made to hold 4f in the core. So their gap without the coupling can differ from the ground state's.", "BoltzTraP2 interpolated the bands from 92 k-points that symmetry leaves distinct, and misses further points near the edges by about 1 meV.", "Each mass is that of one parabolic band with as many electrons and the same conductivity or Seebeck coefficient.", "While one sign of carrier conducts, the coefficient depends on how the relaxation time changes with energy, and not on its length. The second set of values has scattering in proportion to the density of states, which in doped crystals missed measurements by more, nearly always falling short, and sometimes had the wrong sign.", "The highest power factor is sought among the dopings of 10¹⁷ to 10²¹ per cm³ that give the coefficient the carriers' own sign, and leave the Fermi level within 0.5 eV of the gap.", "Doping only moves the Fermi level in the static crystal's bands, which is crude at 10²¹ per cm³. Phonon drag and polarons are left out, and whether the crystal can be so doped or so heated isn't calculated.", "The remaining notes are on the crystal's structure and ground state.", "A real form can lie above another if it is made at high pressure or temperature. DFT can also misrank two forms, as r²SCAN puts rutile above anatase, and hcp Co above bcc.", "Nd is calculated as trivalent, with its 4f electrons held in the core, so their moment and levels are left out. Its PAW file is pslibrary's, regenerated with an added f projector that was set by agreement with VASP.", "The gap in r²SCAN is usually too narrow, but the 4f levels that are left out, above all Pr's and Tb's, can really lie inside a wide gap, and make the real one narrower still."], "structure": {"cell": {"a": 3.746}, "sites": [["Nd", "1a", 0, 0, 0], ["Al", "1b", 0.5, 0.5, 0.5], ["O", "3c", 0, 0.5, 0.5]], "relaxed_in": "r²SCAN", "starting_structure": "a calculated one from the Materials Project"}, "values": {"net_doping_per_cm3": [1e+18, 1e+19, 1e+20, 1e+21], "seebeck_coefficient_microvolt_per_K": {"300 K": [-442, -248, -89, -22], "600 K": [-532, -336, -154, -44], "900 K": [-586, -389, -200, -64]}, "seebeck_coefficient_with_scattering_by_density_of_states_microvolt_per_K": {"300 K": [-392, -203, -60, -10], "600 K": [-483, -287, -113, -21], "900 K": [-535, -338, -153, -33]}, "conductivity_over_relaxation_time_1e18_per_ohm_m_s": {"300 K": [0.066, 0.66, 6.4, 54], "600 K": [0.064, 0.64, 6.2, 54], "900 K": [0.062, 0.62, 6.1, 53]}, "fermi_level_above_the_conduction_band_bottom_eV": {"300 K": [-0.07, 0.0, 0.11, 0.49], "600 K": [-0.19, -0.07, 0.09, 0.48], "900 K": [-0.33, -0.15, 0.06, 0.47]}, "conductivity_mass_in_electron_masses": {"300 K": [0.43, 0.43, 0.44, 0.52], "600 K": [0.44, 0.44, 0.45, 0.53], "900 K": [0.45, 0.46, 0.46, 0.53]}, "seebeck_mass_in_electron_masses": {"300 K": [0.67, 0.67, 0.68, 0.73], "600 K": [0.67, 0.68, 0.68, 0.73], "900 K": [0.68, 0.68, 0.69, 0.73]}, "highest_power_factor_over_relaxation_time_1e10_W_per_m_K2_s": {"300 K": 5.4, "600 K": 15, "900 K": 27}, "doping_at_that_power_factor_per_cm3": {"300 K": 5e+19, "600 K": 1e+20, "900 K": 3e+20}, "seebeck_coefficient_at_that_power_factor_microvolt_per_K": {"300 K": -131, "600 K": -131, "900 K": -135}, "gap_of_these_bands_eV": 3.38}, "ground_state": {"method": "r²SCAN", "program": "our DFT code", "energy_above_hull_meV_per_atom": 21, "magnetic_order_without_4f_moments": "none"}, "notes_on_the_results": {"notes": ["The bands have a gap of 3.38 eV, against a gap of 3.40 eV without spin–orbit coupling. The 4f electrons of Nd are held in the core. That leaves out their moments, which would scatter the carriers, and their levels, which may lie in the gap and trap them.", "Within 0.3 eV of their bottom, the conduction bands have minima at Γ (one valley, shared by 2 bands).", "The remaining notes are on the crystal's structure and ground state.", "The crystal lies 21 meV per atom above another structure of this formula, one from the Materials Project in space group R-3c."]}, "run_times": {"this_property": ["VASP, r²SCAN single point, 2 runs (5 atoms): 13 s (5×5×5 k-mesh, light settings) and 28 s (500 k-points) on 4 vCPUs (Intel Xeon).", "VASP, r²SCAN single point with band energies (5 atoms, 256 k-points, bands at 99 k-points): 64 s on 4 vCPUs (AMD EPYC).", "VASP, r²SCAN+SOC single point with band energies, 3 runs (5 atoms, 256 k-points): from 2.9 min (bands at 17 k-points) to 4.4 min (bands at 75 k-points) on 4 vCPUs (AMD EPYC), summing to 10 min.", "BoltzTraP2, band interpolation and Boltzmann transport (5 atoms, 5 bands, 92 irreducible k-points): 5 s on 4 vCPUs (AMD EPYC).", "BoltzTraP2, band interpolation and search for valleys (5 atoms, 5 bands, 92 irreducible k-points): 2 s on 4 vCPUs (AMD EPYC).", "Together these used 49 vCPU-minutes."]}}